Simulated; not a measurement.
{"series": "Permittivity and gap: anatase TiO₂ with n times 1 Mg for Ti and 1 W for Ti, in the lowest arrangement found, stress-free", "what_changes": "the share", "about": "These values are gathered from the members' own records, and the series may have further members that aren't given here. A pair of members is compared in the methods that have both. The methods disagree on it if two put it in opposite orders, each by more than any stated margin, and it's otherwise too close to tell if one is within that margin. Signs are counted likewise. A percentage is null where the mean size is within the margin. Agreement between methods doesn't show that they're right.", "quantities": [{"quantity": "1000 over the mean static permittivity", "methods_and_checks": [{"for": ["n = 0"], "about": "DFT in VASP at 0 K, in small ordered cells, from structures that the learned potential PET-MAD proposed. Each functional has its own relaxations. A ferroelectric cell's permittivity is that of one frozen domain. So a dopant or strain that makes it more polar can lower it here, and yet raise it at room temperature, by bringing the Curie point nearer. No such permittivity has a check against measurements. Of the checks against measurements that bear on such cells, r²SCAN+rVV10 passed 1 and missed 2, as the members' records say."}, {"for": ["n = 1 in 16 formula units, Ti₁₄MgWO₃₂", "n = 1 in 8 formula units, Ti₆MgWO₁₆"], "about": "DFT in VASP at 0 K, in small ordered cells, from structures that the learned potential PET-MAD proposed. Each functional has its own relaxations. A ferroelectric cell's permittivity is that of one frozen domain. So a dopant or strain that makes it more polar can lower it here, and yet raise it at room temperature, by bringing the Curie point nearer. No such permittivity has a check against measurements. Of the checks against measurements that bear on such cells, r²SCAN+rVV10 passed 1 and missed 3, as the members' records say. It missed the check of changes with doping and alloying. A doped cell is one arrangement in one shape of cell, either of which can decide the sign of a change."}], "members": [{"member": "n = 0", "r²SCAN+rVV10": 21.0, "PBEsol": 19.3, "LDA": 22.4}, {"member": "n = 1 in 16 formula units, Ti₁₄MgWO₃₂", "note": "As the cell repeats, its added Mg and W atoms form endless rows of sites under 4 Å apart. By formal charges, its ions' shifts give a polarisation in µC/cm² of 1.9 in r²SCAN+rVV10, 1.9 in PBEsol and 1.9 in the LDA.", "r²SCAN+rVV10": 22.1, "PBEsol": 19.4, "LDA": 24.0}, {"member": "n = 1 in 8 formula units, Ti₆MgWO₁₆", "note": "As the cell repeats, its added Mg and W atoms form endless sheets of sites under 4 Å apart.", "r²SCAN+rVV10": 25.6, "PBEsol": 23.2, "LDA": 27.6}], "agreement": {"margin": 0.4, "all methods": {"on_each_member's_sign": {"agree": 3, "disagree": 0}, "on_each_pair's_order": {"agree": 2, "disagree": 0, "too_close_to_tell": 1}}, "PBEsol against r²SCAN+rVV10": {"on_each_member's_sign": {"agree": 3, "disagree": 0}, "on_each_pair's_order": {"agree": 2, "disagree": 0, "too_close_to_tell": 1}, "mean_difference": -2.27, "mean_absolute_difference_as_percent_of_the_mean_size": 9.9, "mean_absolute_difference_in_changes_between_members_as_percent_of_their_mean_size": 21.7}, "LDA against r²SCAN+rVV10": {"on_each_member's_sign": {"agree": 3, "disagree": 0}, "on_each_pair's_order": {"agree": 3, "disagree": 0}, "mean_difference": 1.77, "mean_absolute_difference_as_percent_of_the_mean_size": 7.7, "mean_absolute_difference_in_changes_between_members_as_percent_of_their_mean_size": 13.0}}}, {"quantity": "the permittivity between fields of ±1 MV/cm along the most polarisable axis", "methods_and_checks": [{"for": ["n = 0"], "about": "DFT in VASP at 0 K, in small ordered cells, from structures that the learned potential PET-MAD proposed. Each functional has its own relaxations. Of the checks against measurements that bear on such cells, r²SCAN+rVV10 passed none and missed 1, as the members' records say."}, {"for": ["n = 1 in 16 formula units, Ti₁₄MgWO₃₂", "n = 1 in 8 formula units, Ti₆MgWO₁₆"], "about": "DFT in VASP at 0 K, in small ordered cells, from structures that the learned potential PET-MAD proposed. Each functional has its own relaxations. Of the checks against measurements that bear on such cells, r²SCAN+rVV10 passed none and missed 1, as the members' records say. A doped cell is one arrangement in one shape of cell, either of which can decide the sign of a change."}], "members": [{"member": "n = 0", "r²SCAN+rVV10": 57.3, "PBEsol": 62.6, "LDA": 53.1}, {"member": "n = 1 in 16 formula units, Ti₁₄MgWO₃₂", "note": "As the cell repeats, its added Mg and W atoms form endless rows of sites under 4 Å apart.", "r²SCAN+rVV10": 62.2, "PBEsol": 70.8, "LDA": 56.1}, {"member": "n = 1 in 8 formula units, Ti₆MgWO₁₆", "note": "As the cell repeats, its added Mg and W atoms form endless sheets of sites under 4 Å apart.", "r²SCAN+rVV10": 47.1, "PBEsol": 52.3, "LDA": 43.1}], "agreement": {"margin": 1.7, "all methods": {"on_each_member's_sign": {"agree": 3, "disagree": 0}, "on_each_pair's_order": {"agree": 3, "disagree": 0}}, "PBEsol against r²SCAN+rVV10": {"on_each_member's_sign": {"agree": 3, "disagree": 0}, "on_each_pair's_order": {"agree": 3, "disagree": 0}, "mean_difference": 6.37, "mean_absolute_difference_as_percent_of_the_mean_size": 11.5, "mean_absolute_difference_in_changes_between_members_as_percent_of_their_mean_size": 22.5}, "LDA against r²SCAN+rVV10": {"on_each_member's_sign": {"agree": 3, "disagree": 0}, "on_each_pair's_order": {"agree": 3, "disagree": 0}, "mean_difference": -4.77, "mean_absolute_difference_as_percent_of_the_mean_size": 8.6, "mean_absolute_difference_in_changes_between_members_as_percent_of_their_mean_size": 13.9}}}, {"quantity": "the gap, in eV", "methods_and_checks": [{"for": ["n = 0"], "about": "DFT in VASP at 0 K, in small ordered cells, from structures that the learned potential PET-MAD proposed. Each functional has its own relaxations, but for the hybrids and any G₀W₀, which are on the r²SCAN+rVV10 structures. Of the checks against measurements that bear on such cells, HSE06 passed 1 and missed none, as the members' records say."}, {"for": ["n = 1 in 16 formula units, Ti₁₄MgWO₃₂", "n = 1 in 8 formula units, Ti₆MgWO₁₆"], "about": "DFT in VASP at 0 K, in small ordered cells, from structures that the learned potential PET-MAD proposed. Each functional has its own relaxations, but for the hybrids and any G₀W₀, which are on the r²SCAN+rVV10 structures. Of the checks against measurements that bear on such cells, HSE06 passed 1 and missed none, as the members' records say. A doped cell is one arrangement in one shape of cell, either of which can decide the sign of a change."}], "members": [{"member": "n = 0", "r²SCAN+rVV10": 2.55, "PBEsol": 2.14, "LDA": 2.11, "HSE06": 3.69, "dielectric-dependent hybrid": 3.5, "G₀W₀": 3.91}, {"member": "n = 1 in 16 formula units, Ti₁₄MgWO₃₂", "note": "As the cell repeats, its added Mg and W atoms form endless rows of sites under 4 Å apart.", "r²SCAN+rVV10": 2.58, "PBEsol": 2.19, "LDA": 2.16, "HSE06": 3.72, "dielectric-dependent hybrid": 3.61}, {"member": "n = 1 in 8 formula units, Ti₆MgWO₁₆", "note": "As the cell repeats, its added Mg and W atoms form endless sheets of sites under 4 Å apart.", "r²SCAN+rVV10": 2.57, "PBEsol": 2.16, "LDA": 2.15, "HSE06": 3.71, "dielectric-dependent hybrid": 3.66}], "agreement": {"margin": 0.02, "all methods": {"on_each_member's_sign": {"agree": 3, "disagree": 0}, "on_each_pair's_order": {"agree": 1, "disagree": 1, "too_close_to_tell": 1}}, "PBEsol against r²SCAN+rVV10": {"on_each_member's_sign": {"agree": 3, "disagree": 0}, "on_each_pair's_order": {"agree": 1, "disagree": 0, "too_close_to_tell": 2}, "mean_difference": -0.403, "mean_absolute_difference_as_percent_of_the_mean_size": 15.7, "mean_absolute_difference_in_changes_between_members_as_percent_of_their_mean_size": 66.7}, "LDA against r²SCAN+rVV10": {"on_each_member's_sign": {"agree": 3, "disagree": 0}, "on_each_pair's_order": {"agree": 1, "disagree": 0, "too_close_to_tell": 2}, "mean_difference": -0.427, "mean_absolute_difference_as_percent_of_the_mean_size": 16.6, "mean_absolute_difference_in_changes_between_members_as_percent_of_their_mean_size": 66.7}, "HSE06 against r²SCAN+rVV10": {"on_each_member's_sign": {"agree": 3, "disagree": 0}, "on_each_pair's_order": {"agree": 1, "disagree": 0, "too_close_to_tell": 2}, "mean_difference": 1.14, "mean_absolute_difference_as_percent_of_the_mean_size": 44.4, "mean_absolute_difference_in_changes_between_members_as_percent_of_their_mean_size": 0.0}, "dielectric-dependent hybrid against r²SCAN+rVV10": {"on_each_member's_sign": {"agree": 3, "disagree": 0}, "on_each_pair's_order": {"agree": 1, "disagree": 0, "too_close_to_tell": 2}, "mean_difference": 1.02, "mean_absolute_difference_as_percent_of_the_mean_size": 39.9, "mean_absolute_difference_in_changes_between_members_as_percent_of_their_mean_size": 466.7}}}]}